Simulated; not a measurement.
{"formula": "Ti5MnSb2", "space_group": "I4/mcm", "property": "a calculation that gave no result", "of": {"calculation": "the spins' linear response", "settings": {"transition": "Curie", "functional": "r2SCAN"}}, "method": {"name": "the spins' linear response, for the crystal as relaxed in r²SCAN", "program": "dft"}, "notes": ["The remaining notes are on the crystal's structure and ground state.", "r²SCAN can give a metal moments that are too large, or that the real one lacks, and can choose the wrong order."], "structure": {"cell": {"a": 10.463, "c": 5.168}, "sites": [["Ti", "4b", 0, 0.5, 0.25], ["Ti", "16k", 0.0724, 0.2061, 0], ["Mn", "4a", 0, 0, 0.25], ["Sb", "8h", 0.1632, 0.6632, 0]], "relaxed_in": "r²SCAN", "starting_structure": "a calculated one from the Materials Project"}, "ground_state": {"method": "r²SCAN", "program": "dft", "energy_above_hull_meV_per_atom": 4, "magnetic_order": "ferromagnetic"}, "notes_on_the_results": {"notes": ["The calculation in r²SCAN gave no ordering temperature. The response couldn't be completed, as happens where a moment dies on the finer mesh or the state is unstable, so there are no values."]}, "run_times": {"this_calculation": ["r²SCAN single point (16 atoms, 48 k-points, spin-polarised, light settings): 20 s on 4 vCPUs (AMD EPYC).", "r²SCAN single point with exchange couplings, stopped by an error (16 atoms, 360 k-points, spin-polarised): 15 min on 16 vCPUs (AMD EPYC).", "Together these used 4.1 vCPU-hours."]}}